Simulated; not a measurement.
{"material": "amorphous Al₀.₈Ta₀.₂O₁.₇ on Ga₂AsP", "family": "amorphous insulators on silicon, germanium and other cubic channels", "design": {"channel": "Ga2AsP", "host": "Al", "guest": "Ta", "share": 0.2, "nitrogen": 0}, "what": "one cell of amorphous Al₀.₈Ta₀.₂O₁.₇", "formula": "Al35Ta9O75", "method": "Quenched from the melt with the learned potential PET-MAD, which also gave the vibrations, and relaxed with its cell in r²SCAN (our DFT code). The gap with vibrations is from one snapshot, so its difference from the gap at rest is noisy. A gap is at Γ. It passes over one filled level for every 20 anions, and up to as many empty ones that are spread over fewer than ten atoms. The number of empty levels that are passed over is 2 in r²SCAN, 1 in HSE06, and in dielectric-dependent PBE0 1 at rest and 0 in the snapshot. So those four gaps may not all end on the same level. With no empty level passed over in each, and the same filled ones, the gaps would be 4.16, 5.32, 7.03 and 6.81 eV. Our DFT code is version 0.2.0, and VASP is version 6.6.1, in our patched build r10. PET-MAD gives forces in two ways, as the gradient of its energy and by a quicker direct prediction, which needn't agree with it. This cell was quenched with the gradient, and the glasses in the method's own check against measurements with the direct forces. The optical permittivity is from r²SCAN in VASP.", "check_against_measurements": {"summary": "This method failed its check, against internal photoemission from one group on 12 channels and photoemission from seven groups on silicon. Between channels, a change in the insulator's conduction edge over the channel's valence edge was 0.68 eV off (root mean square), where 0.5 was allowed and predicting no change gives 0.70. A change of insulator was 0.69 eV off for electrons, against 0.64, and 0.87 for holes, against 0.92. Without silica, both were about twice as far off as predicting no change. Against internal photoemission, the conduction edges of insulators other than silica lay 0.5 eV too low on silicon, on average, and 0.5 eV too high on germanium. Barriers for holes were 0.7 eV too high on average, and Al₂O₃'s and HfO₂'s on silicon 0.9 to 2.3 eV too high. Nine of the alloy channels weren't compared, SiGe among them. The channel's gap, which the barrier for electrons subtracts, is unchecked, as are the density, the permittivity and the bonds.", "properties": {}}, "caveats": ["By our own rule, a cell is partly crystallised if its cations' strongest Bragg peak is over half a perfect crystal's. Glassy ones have 0.15 to 0.4 of it, and some lie between.", "The hybrid's gaps of these glasses can miss those of real films by about 2 eV either way. Silica's is 9.9 eV against a measured 8.9 (Afanas'ev and Stesmans, 2000)."], "quench_ps": 13.8, "partly_crystallised": false, "density_g_cm3": 4.12, "optical_permittivity_zz": 2.913, "gap_ev": {"r2scan": 4.556, "hse06": 5.404, "dielectric_dependent_pbe0": 7.093, "dielectric_dependent_pbe0_with_vibrations": 6.814}, "cations": {"Al": {"anions_around": 4.4, "median_bond_angstrom": 1.805}, "Ta": {"anions_around": 5.556, "median_bond_angstrom": 1.938}}, "largest_force_left_ev_angstrom": 0.028, "structure_from_learned_potential": {"lattice_angstrom": [[11.542, 0.0, 0.0], [0.0, 11.542, 0.0], [0.0, 0.0, 11.542]], "sites_fractional": [["O", 0.9886, 0.9423, 0.0084], ["Al", 0.0158, 0.5003, 0.1882], ["O", 0.222, 0.355, 0.7461], ["O", 0.1551, 0.7564, 0.0565], ["Al", 0.9525, 0.2836, 0.1986], ["O", 0.0072, 0.2284, 0.3446], ["Al", 0.6934, 0.2144, 0.0571], ["O", 0.8173, 0.205, 0.1895], ["O", 0.143, 0.8909, 0.8252], ["Al", 0.479, 0.5269, 0.5936], ["O", 0.8656, 0.3386, 0.804], ["O", 0.9896, 0.1638, 0.7867], ["O", 0.5834, 0.422, 0.5744], ["O", 0.2962, 0.9248, 0.298], ["O", 0.6052, 0.6729, 0.147], ["O", 0.2094, 0.7032, 0.4167], ["O", 0.1971, 0.1446, 0.2398], ["O", 0.1033, 0.3006, 0.9241], ["Al", 0.3282, 0.3867, 0.4645], ["Al", 0.0857, 0.8075, 0.683], ["O", 0.3641, 0.0592, 0.4918], ["O", 0.5514, 0.6611, 0.6283], ["O", 0.1723, 0.6832, 0.7236], ["O", 0.7172, 0.7668, 0.5139], ["O", 0.0939, 0.3647, 0.1665], ["Al", 0.8005, 0.7132, 0.8892], ["Ta", 0.5211, 0.9947, 0.7117], ["O", 0.967, 0.7372, 0.8893], ["Al", 0.2027, 0.65, 0.1491], ["Al", 0.8433, 0.4704, 0.3739], ["O", 0.6564, 0.3382, 0.971], ["Al", 0.0748, 0.0888, 0.3234], ["O", 0.7753, 0.7949, 0.2862], ["Al", 0.1393, 0.4378, 0.9901], ["Al", 0.4701, 0.2996, 0.2491], ["O", 0.3833, 0.9192, 0.7263], ["O", 0.3386, 0.3448, 0.1777], ["Al", 0.4417, 0.1907, 0.5162], ["O", 0.4307, 0.2954, 0.3947], ["Ta", 0.0758, 0.6151, 0.4514], ["O", 0.4772, 0.5226, 0.0038], ["O", 0.1094, 0.5156, 0.8532], ["O", 0.3556, 0.2992, 0.5875], ["Al", 0.538, 0.6649, 0.0046], ["O", 0.9428, 0.8762, 0.6907], ["Ta", 0.699, 0.824, 0.1538], ["O", 0.4335, 0.3177, 0.8492], ["Al", 0.2385, 0.974, 0.7412], ["O", 0.3761, 0.5311, 0.7094], ["Al", 0.6746, 0.31, 0.5399], ["Al", 0.313, 0.0476, 0.2128], ["O", 0.4375, 0.1293, 0.246], ["O", 0.2411, 0.1313, 0.7517], ["O", 0.4704, 0.1443, 0.6818], ["O", 0.5215, 0.0118, 0.8746], ["Al", 0.5758, 0.0747, 0.2154], ["Al", 0.5849, 0.5833, 0.2776], ["O", 0.0278, 0.7168, 0.5609], ["O", 0.1978, 0.3457, 0.3926], ["O", 0.9772, 0.4467, 0.454], ["O", 0.5524, 0.9193, 0.1776], ["O", 0.0441, 0.2698, 0.61], ["Al", 0.0583, 0.3205, 0.4646], ["Ta", 0.4796, 0.9593, 0.0206], ["O", 0.596, 0.1783, 0.5047], ["O", 0.6337, 0.6882, 0.8908], ["O", 0.752, 0.3388, 0.4039], ["Ta", 0.944, 0.2433, 0.9353], ["O", 0.3395, 0.6276, 0.2277], ["O", 0.7845, 0.2396, 0.6086], ["Al", 0.6426, 0.6281, 0.7504], ["Al", 0.1265, 0.2362, 0.7531], ["Al", 0.77, 0.4236, 0.8938], ["O", 0.5673, 0.9359, 0.5466], ["O", 0.7594, 0.9766, 0.1364], ["O", 0.782, 0.7796, 0.0261], ["O", 0.7716, 0.7142, 0.7327], ["O", 0.6123, 0.2536, 0.2059], ["O", 0.382, 0.5308, 0.4693], ["Al", 0.5472, 0.7729, 0.509], ["Al", 0.7822, 0.696, 0.3976], ["O", 0.6405, 0.4815, 0.8084], ["Al", 0.6656, 0.0415, 0.4802], ["Ta", 0.2155, 0.5291, 0.7147], ["O", 0.9761, 0.009, 0.2452], ["O", 0.8735, 0.3634, 0.014], ["O", 0.2476, 0.5196, 0.0621], ["Ta", 0.7941, 0.8678, 0.6393], ["O", 0.5252, 0.6844, 0.3766], ["O", 0.1891, 0.9026, 0.6126], ["O", 0.8144, 0.1386, 0.9778], ["O", 0.9137, 0.6276, 0.388], ["O", 0.0252, 0.5356, 0.0451], ["O", 0.5075, 0.4613, 0.2321], ["O", 0.5869, 0.0982, 0.0623], ["O", 0.8394, 0.5613, 0.8983], ["Al", 0.5336, 0.4104, 0.902], ["Al", 0.989, 0.5905, 0.9107], ["Al", 0.7248, 0.2263, 0.3069], ["Al", 0.209, 0.2975, 0.2428], ["O", 0.1004, 0.5978, 0.2611], ["O", 0.7164, 0.5628, 0.3528], ["O", 0.6855, 0.9386, 0.7386], ["O", 0.161, 0.5086, 0.5605], ["O", 0.1333, 0.0145, 0.4353], ["O", 0.3914, 0.7996, 0.4853], ["O", 0.6772, 0.0777, 0.3317], ["Al", 0.0778, 0.8316, 0.9514], ["Al", 0.9066, 0.2496, 0.6834], ["O", 0.8948, 0.4263, 0.2371], ["O", 0.3361, 0.01, 0.0647], ["Al", 0.3834, 0.4957, 0.1371], ["Ta", 0.2741, 0.9314, 0.4614], ["Al", 0.3543, 0.2576, 0.7385], ["Al", 0.3611, 0.671, 0.3858], ["O", 0.7967, 0.9904, 0.5304], ["Ta", 0.9077, 0.0366, 0.1037], ["O", 0.0033, 0.1794, 0.0871], ["O", 0.4655, 0.8002, 0.999]]}, "structure_after_r2scan": {"lattice_angstrom": [[11.532, 0.007, -0.062], [0.007, 11.215, 0.113], [-0.062, 0.113, 11.759]], "sites_fractional": [["O", 0.9969, 0.9486, 0.9945], ["Al", 0.0126, 0.5155, 0.1907], ["O", 0.208, 0.3397, 0.744], ["O", 0.1627, 0.7696, 0.0578], ["Al", 0.9418, 0.2949, 0.1762], ["O", 0.9951, 0.2257, 0.3308], ["Al", 0.7091, 0.2035, 0.0467], ["O", 0.8075, 0.2097, 0.1778], ["O", 0.1504, 0.8844, 0.8193], ["Al", 0.474, 0.5254, 0.5953], ["O", 0.8791, 0.341, 0.8093], ["O", 0.0028, 0.1667, 0.783], ["O", 0.5791, 0.4207, 0.5709], ["O", 0.291, 0.9188, 0.2971], ["O", 0.6029, 0.6718, 0.1503], ["O", 0.2074, 0.7138, 0.4213], ["O", 0.1908, 0.1422, 0.2376], ["O", 0.1178, 0.3031, 0.953], ["Al", 0.3157, 0.3871, 0.4677], ["Al", 0.0831, 0.807, 0.6795], ["O", 0.3604, 0.056, 0.4919], ["O", 0.5499, 0.6603, 0.6337], ["O", 0.162, 0.6763, 0.7204], ["O", 0.7225, 0.7635, 0.519], ["O", 0.0897, 0.3747, 0.1675], ["Al", 0.8006, 0.7155, 0.895], ["Ta", 0.5286, 0.9935, 0.7172], ["O", 0.9678, 0.7411, 0.8892], ["Al", 0.2077, 0.6626, 0.1544], ["Al", 0.8421, 0.4708, 0.3692], ["O", 0.6642, 0.3342, 0.9715], ["Al", 0.0668, 0.0833, 0.3151], ["O", 0.7654, 0.806, 0.2916], ["Al", 0.1421, 0.4465, 0.0071], ["Al", 0.4628, 0.2996, 0.2598], ["O", 0.3967, 0.9033, 0.7272], ["O", 0.3334, 0.3478, 0.1839], ["Al", 0.4392, 0.1897, 0.5194], ["O", 0.4181, 0.2946, 0.4002], ["Ta", 0.0741, 0.6193, 0.4508], ["O", 0.4802, 0.5176, 0.0077], ["O", 0.113, 0.5131, 0.8623], ["O", 0.3479, 0.2979, 0.5902], ["Al", 0.5414, 0.6634, 0.0072], ["O", 0.9453, 0.8824, 0.6904], ["Ta", 0.6973, 0.8255, 0.1543], ["O", 0.4335, 0.3142, 0.8488], ["Al", 0.2526, 0.9571, 0.7352], ["O", 0.3692, 0.5252, 0.7079], ["Al", 0.6737, 0.3102, 0.5363], ["Al", 0.3076, 0.0447, 0.2107], ["O", 0.4303, 0.1272, 0.247], ["O", 0.2498, 0.1171, 0.7368], ["O", 0.4735, 0.1449, 0.6791], ["O", 0.5206, 0.0195, 0.8751], ["Al", 0.5723, 0.0842, 0.2171], ["Al", 0.5831, 0.5867, 0.2834], ["O", 0.0208, 0.7193, 0.5577], ["O", 0.1884, 0.3434, 0.3906], ["O", 0.9741, 0.4468, 0.4495], ["O", 0.5522, 0.9235, 0.1755], ["O", 0.0352, 0.2535, 0.5914], ["Al", 0.0464, 0.3116, 0.4496], ["Ta", 0.4785, 0.968, 0.0222], ["O", 0.5942, 0.1771, 0.5005], ["O", 0.6345, 0.6886, 0.8933], ["O", 0.7571, 0.3338, 0.404], ["Ta", 0.969, 0.2427, 0.9333], ["O", 0.3416, 0.636, 0.2348], ["O", 0.7784, 0.2494, 0.6218], ["Al", 0.6424, 0.6284, 0.7548], ["Al", 0.1303, 0.2115, 0.7094], ["Al", 0.7754, 0.4192, 0.895], ["O", 0.5713, 0.9324, 0.5516], ["O", 0.759, 0.979, 0.1233], ["O", 0.7854, 0.7706, 0.0348], ["O", 0.7715, 0.7163, 0.7387], ["O", 0.6026, 0.2523, 0.2239], ["O", 0.3764, 0.5327, 0.4726], ["Al", 0.5475, 0.7725, 0.5139], ["Al", 0.7831, 0.7014, 0.3992], ["O", 0.6417, 0.4775, 0.8104], ["Al", 0.6636, 0.0384, 0.4767], ["Ta", 0.2091, 0.5202, 0.7168], ["O", 0.9766, 0.9916, 0.2379], ["O", 0.8889, 0.3588, 0.0172], ["O", 0.2519, 0.5327, 0.0691], ["Ta", 0.7961, 0.8696, 0.6406], ["O", 0.5268, 0.6874, 0.3821], ["O", 0.1922, 0.8967, 0.6099], ["O", 0.8274, 0.1357, 0.9693], ["O", 0.9162, 0.636, 0.3794], ["O", 0.0274, 0.5515, 0.0499], ["O", 0.5042, 0.4636, 0.2404], ["O", 0.5861, 0.1074, 0.0638], ["O", 0.8412, 0.5601, 0.9015], ["Al", 0.5361, 0.4053, 0.9053], ["Al", 0.9905, 0.5903, 0.9116], ["Al", 0.727, 0.2244, 0.3038], ["Al", 0.2022, 0.2989, 0.2432], ["O", 0.1055, 0.6059, 0.2634], ["O", 0.7166, 0.5651, 0.3554], ["O", 0.6928, 0.9452, 0.7418], ["O", 0.158, 0.5064, 0.5615], ["O", 0.1264, 0.0139, 0.4319], ["O", 0.3921, 0.7995, 0.4883], ["O", 0.6798, 0.0704, 0.3301], ["Al", 0.0846, 0.8329, 0.946], ["Al", 0.9063, 0.2521, 0.6867], ["O", 0.8893, 0.4372, 0.2315], ["O", 0.3332, 0.0136, 0.0644], ["Al", 0.3845, 0.4997, 0.1436], ["Ta", 0.2682, 0.9272, 0.4575], ["Al", 0.3542, 0.2541, 0.7392], ["Al", 0.361, 0.6752, 0.3886], ["O", 0.7971, 0.996, 0.5321], ["Ta", 0.9132, 0.029, 0.0963], ["O", 0.0052, 0.1751, 0.0919], ["O", 0.4716, 0.8042, 0.0012]]}, "run_times": ["r²SCAN and HSE06 on the channel's crystal in our DFT code (8 atoms): 49 s on 16 vCPUs (AMD EPYC).", "melt and quench of the insulator on the channel with PET-MAD, 10 runs (235 atoms): 700 to 1,373 s each on 16 vCPUs (AMD EPYC, Intel Xeon).", "r²SCAN relaxation of the stack in our DFT code, 10 runs (235 atoms): 227 to 734 s each on 16 vCPUs (Intel Xeon).", "melt, quench and vibrations of the glass with PET-MAD, on its energy's gradient, 6 runs (119 atoms): 4,141 to 4,448 s each on 4 vCPUs (AMD EPYC).", "r²SCAN relaxation of the glass in our DFT code, 6 runs (119 atoms): 109 to 292 s each on 16 vCPUs (AMD EPYC).", "levels of the glass in our DFT code, once with HSE06 and twice with dielectric-dependent PBE0, 6 runs (119 atoms): 168 to 453 s each on 16 vCPUs (AMD EPYC, Intel Xeon)."]}